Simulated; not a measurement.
{"formula": "Mg3HgS4", "space_group": "Pmn2_1", "property": "point defect", "of": {"defect": "Hg on Mg's site", "site": ["Mg", "4b", 0.2501, 0.6662, 0.0005]}, "method": {"name": "r²SCAN supercell at one k-point, searched from several starting structures in PBEsol, corrected for its size, and set against HSE06's band edges", "program": "VASP 6.6.1, with our DFT code for the band edges and the permittivity, and pydefect 0.10.1 for the correction", "known_error": "This sort of defect wasn't checked systematically, but donors' levels deeper than 0.1 eV were 0.4 eV from measured ones on average, and anion vacancies' 0.6 eV; formation energies were 0.5 eV off for Schottky and Frenkel pairs, nearly all in halides, and a like calculation of neutral oxygen vacancies was 0.8 eV off."}, "notes": ["An electron that might trap itself beside it wasn't sought. This Hg has no valence electron left to give once the defect's charge is 0, so at +2 the further holes are on the host's atoms. Only the nearest neighbours are listed, so longer bonds may be left out.", "The remaining notes are on the crystal's structure and ground state.", "The gap in r²SCAN is typically 20 to 30% too narrow, by our tests."], "caution": "Some of these results are doubtful; see the notes after them.", "structure": {"cell": {"a": 8.114, "b": 7.025, "c": 6.585}, "sites": [["Mg", "2a", 0, 0.1684, 0], ["Mg", "4b", 0.2501, 0.6662, 0.0005], ["Hg", "2a", 0, 0.8333, 0.4975], ["S", "2a", 0, 0.1791, 0.6277], ["S", "2a", 0, 0.8351, 0.1064], ["S", "4b", 0.2413, 0.3389, 0.1282]], "relaxed_in": "r²SCAN", "starting_structure": "a calculated one from the Alexandria database"}, "values": {"stable_charges": null, "transition_levels": null, "formation_energy_with_fermi_level_at_valence_band_top_eV": null, "formation_energy_with_fermi_level_in_mid_gap_eV": null}, "ground_state": {"method": "r²SCAN", "program": "our DFT code", "energy_above_hull_meV_per_atom": 29, "magnetic_order": "none"}, "notes_on_the_results": {"notes": ["Charges from +4 to −2 were calculated, in a supercell of 48 atoms whose images lie 9.6 Å apart. There, at one mean-value k-point, away from Γ, VASP relaxed 26 defect structures with PBEsol, and then, with r²SCAN, the best at each charge that the defect held. A relaxation stops, often at its first step in the second functional, once it is predicted to gain under 4 meV more in the first or 8 meV in the second, and that gain is counted. One that runs out of steps may have up to 50 meV left. The size correction (after Kumagai and Oba) uses a static permittivity of 8.0 to 8.7 by axis. Of two sites it is on the one that is lowest at a charge of 0, by 0.01 eV in PBEsol. Its other charges were started only there, and on another site its levels may differ.", "The band edges are HSE06's, by our DFT code, 3.2 eV apart. Aligned by the mean electrostatic potential, HSE06's valence-band top lies 0.41 eV below r²SCAN's, and its conduction-band bottom 0.14 eV above r²SCAN's, whose gap is 2.67 eV with the supercell's settings. These values leave out spin–orbit coupling, which hardly changes the ground state's gap. Unless it is said below, a deep level stays put while those edges move, so its depth changes by that edge's shift.", "The defect's levels aren't settled, since at a charge of +4 the whole cell rearranged. Started from the same rearrangement, the perfect supercell gains nothing that matters in PBEsol, so the rearrangement is the defect's own, and reaches too far for this cell.", "The study goes on without counting those runs of the defect, so none of the numbers below is settled. That leaves no calculated state at a charge of +4, though one there may be stable. It may lie far lower, so any formation energy below may be far too high, and any charge beyond those that were calculated is a guess. As the Fermi level rises through the gap, the defect's charge goes from +2 to +1, then 0. (+2/+1) lies 0.28 eV above the valence-band top and 2.94 eV below the conduction-band bottom. (+1/0) lies 0.31 eV above the valence-band top and 2.91 eV below the conduction-band bottom: its hole traps itself on a single S (one with 2 Hg and 2 Mg neighbours). That comes from the closed shell's own orbital, counted from the band edge, which avoids the self-interaction that spreads such a carrier. This level moves with that edge, so HSE06's shift is no part of its depth. This study doesn't try the perfect crystal, which may trap a hole as deeply by itself.", "At a charge of 0, it has 4 S at 2.58 Å, where Mg had 4 S at 2.45 Å. At a charge of +2, it has 3 S at 2.38 to 2.80 Å, where Mg had 4 S at 2.45 Å (of which 1 S is now 2.98 Å away), and lies 1.0 Å off the site, and 2 S atoms have moved 0.8 to 1.1 Å off their sites, and two S have formed a bond of 2.12 Å. At a charge of +1 the defect has the trapped hole. 47% of its orbital is on one S, with 15% on another S and 9% on one Hg nearby. The first S's 2 bonds to Mg, of 2.44 Å, lengthen by 0.04 Å, and its 2 bonds to Hg, of 2.57 Å, lengthen by between 0.00 and 0.51 Å. The S moves 0.22 Å relative to those neighbours.", "Formation energy, not settled: 0.11 eV with the Fermi level in mid-gap (−0.48 eV at the valence-band top and 0.11 eV at the conduction-band bottom), under the conditions of growth that favour the defect most, with chemical potentials, counted from the elements at 0 K, of −0.48 eV for Hg and −3.35 eV for Mg, in equilibrium with solid HgS from the Materials Project and solid MgS from the Materials Project. Where the energy is below zero, the defect would form until it had moved the Fermi level. These energies put the crystal 29 meV per atom above its competing phases of other formulas, which is within the functional's error, so it is taken as level with them, which narrows the chemical potentials' range or fixes them.", "At a charge of +1 the defect can capture an electron from the conduction-band bottom, which frees 2.91 eV. Its luminescence isn't settled, since its levels aren't, so these numbers are only for information. The atoms then move, by 6.2 amu^½ Å in mass-weighted distance, and give 0.55 eV to phonons, so the emission peaks at 2.36 eV. Of that relaxation, 0.16 eV is the correction for the cell's size, mostly for the ions' polarisation beyond it. The motion and its forces are only those within the cell. By the forces that set off that motion, the phonons' mean energy is 24 meV, and so the Huang–Rhys factor is 23. That makes the band 0.27 eV wide at half its height in the cold, and 0.41 eV at 300 K. The two states' parabolas cross 2.6 eV up, which is the classical barrier to capture without light. Any error in HSE06's gap passes into these energies.", "At a charge of +4 and −2 at least one starting structure didn't settle, or rearranged the whole cell, and is left out. That near the valence-band top, and at so high a charge, (+2/+1) may not lie in the gap at all, given the error of the correction for the cell's size.", "These further numbers aren't settled. A state at a charge of +4 isn't counted, since the whole cell rearranged. If it is counted, then by r²SCAN's own states, at +4, +3, +2, +1, 0, −1 and −2, without the trapped one, (+4/+2) lies 0.10 eV above the valence-band top."]}, "run_times": {"this_property": ["Our DFT code, r²SCAN single point (16 atoms, 36 k-points): 15 s on 4 vCPUs (AMD EPYC).", "Our DFT code, HSE06 single point (16 atoms, 36 k-points): 96 s on 16 vCPUs (AMD EPYC).", "Our DFT code, r²SCAN single point with band energies (16 atoms, 54 k-points, bands at 4 k-points): 17 s on 4 vCPUs (AMD EPYC).", "Our DFT code, r²SCAN DFPT Γ-point phonons, permittivity and Born charges with their ground state (16 atoms, 48 k-points, further k-points of its own for the field's response): 66 s on 16 vCPUs (AMD EPYC).", "pydefect, finite-size charge corrections, 30 runs: 2 to 4 s each on 4 vCPUs, summing to 65 s.", "Its runs, timed or not, include those on the perfect crystal, and any on an element, but not those behind its hull of competing phases."]}}